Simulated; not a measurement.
{"formula": "LaRh3Sn2", "space_group": "P6/mmm", "property": "Mössbauer parameters", "of": {"nucleus": "119Sn"}, "method": {"name": "r²SCAN", "program": "dft", "known_error": "In our tests its isomer shifts missed 27 measured ones by 0.12 mm/s on average, and its splittings were typically a quarter off, and too large for tin(II)."}, "notes": ["The parameters are for atoms at rest. Velocities are for the γ ray of 23.87 keV. The splitting has the sign of eQVzz, for the excited level's tabulated quadrupole moment Q of −132 mb (Stone, IAEA, INDC(NDS)-0833, 2021).", "The isomer shift is against CaSnO₃ or SnO₂, from the density at the nucleus by a straight line that is fitted to the measured shifts of 27 sites. How well it ranks similar crystals hasn't been tested.", "Spin–orbit coupling is left out, which can move the gradients at and beside Sn. In our tests it moved some heavy elements' by next to nothing, and Bi's in Bi₂Se₃ by over half."], "caution": "The crystal's structure or ground state is in some doubt; see the notes after the results.", "structure": {"cell": {"a": 5.855, "c": 4.059}, "sites": [["La", "1a", 0, 0, 0], ["Rh", "3g", 0.5, 0, 0.5], ["Sn", "2c", "1/3", "2/3", 0]], "relaxed_in": "r²SCAN", "starting_structure": "a calculated one from the Open Quantum Materials Database"}, "values": {"sites": {"Sn": {"isomer_shift_mm_per_s": 1.6, "quadrupole_splitting_mm_per_s": 1.23, "Vzz_1e21_V_per_m2": -14.9, "asymmetry": 0, "Vzz_axis": "along c"}}}, "ground_state": {"method": "r²SCAN", "program": "dft", "energy_above_hull_meV_per_atom": 56, "magnetic_order": "none"}, "notes_on_the_results": {"notes": ["By Löwdin's projections, Sn's valence shell holds 1.30 s and 2.76 p electrons, of which the p orbital along the axis of Vzz holds 0.99 electrons, and the two across it 0.88 each on average. These counts move charge from anions to cations, so they compare only between sites with like neighbours, and to about 0.03 electron. In our tests an imbalance of under 0.2 electron followed the gradient poorly. In a few test crystals an s electron was worth about +3.6 mm/s of shift, and a p electron −0.4.", "The remaining notes are on the crystal's structure and ground state.", "The crystal lies 56 meV per atom above another structure of this formula, one built by analogy with a form of CaRh₃Sn₂, in space group P6mm."]}, "run_times": {"this_property": ["r²SCAN single point with electric field gradients, 2 runs (6 atoms): 20 s (1,936 k-points) and 29 s (3,920 k-points) on 4 vCPUs (Intel Xeon).", "r²SCAN single point (6 atoms, 972 k-points): 20 s on 4 vCPUs (Intel Xeon).", "Together these used 4.6 vCPU-minutes."]}}